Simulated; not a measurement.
{"formula": "Hf2N2S", "space_group": "Immm", "property": "point defect", "of": {"defect": "Mn on Hf's site"}, "method": {"name": "HSE06 supercell at one k-point, with the atoms held where r²SCAN left them after a search in PBEsol, and corrected for its size", "program": "VASP 6.6.1, with our DFT code for the band gap and the permittivities, and pydefect 0.10.1 for the correction", "known_error": "Twelve levels of V to Ni in five semiconductors, none an oxide or halide, lay 0.2 eV too near the valence band on average and up to 0.75."}, "notes": ["Charges from +3 to −3 were calculated, in a supercell of 60 atoms whose images lie 10.7 Å apart. There, at one mean-value k-point, away from Γ, VASP relaxed 42 defect structures with PBEsol, and then, with r²SCAN, the best at each charge that the defect held. A relaxation stops, often at its first step in the second functional, once it is predicted to gain under 4 meV more in the first or 8 meV in the second, and that gain is counted. One that runs out of steps may have up to 50 meV left. The size correction (after Kumagai and Oba) uses a static permittivity of 11 to 45 by axis.", "Where Mn has a partly filled d or f shell, its levels are less sure, since its structures and spins come from semilocal functionals, and a hybrid too can misplace such a shell.", "Only the nearest neighbours are listed, so longer bonds may be left out.", "The remaining notes are on the crystal's structure and ground state.", "A real form can lie above another if it is made at high pressure or temperature. DFT can also misrank two forms, as r²SCAN puts rutile above anatase, and hcp Co above bcc.", "The gap in r²SCAN is typically 20 to 30% too narrow, by our tests."], "caution": "Some of these results are doubtful; see the notes after them.", "structure": {"cell": {"a": 3.504, "b": 4.13, "c": 11.454}, "sites": [["Hf", "4i", 0, 0, 0.174], ["N", "4j", 0.5, 0, 0.2786], ["S", "2b", 0, 0.5, 0.5]], "relaxed_in": "r²SCAN", "starting_structure": "a calculated one from the Materials Project"}, "values": {"host_band_gap_eV": 3.2, "stable_charges": [0, -1, -2], "transition_levels": [{"charges": "0/-1", "above_valence_band_eV": 0.22, "below_conduction_band_eV": 2.99}, {"charges": "-1/-2", "above_valence_band_eV": 1.73, "below_conduction_band_eV": 1.48}]}, "ground_state": {"method": "r²SCAN", "program": "our DFT code", "energy_above_hull_meV_per_atom": 44, "magnetic_order": "none"}, "notes_on_the_results": {"notes": ["VASP then ran HSE06 on four of the defect's structures and on the perfect cell, with the atoms held. Those are the states that were stable in r²SCAN or might become so, with any other spin that lay lowest in PBEsol but that neither of the two could hold, and the hybrid hasn't tested any other charge. The valence-band top is the perfect cell's highest level, moved by r²SCAN's step from its k-point to the true top, and the gap of 3.2 eV is HSE06's by our DFT code. These values leave out spin–orbit coupling, which hardly changes the ground state's gap.", "As the Fermi level rises through the gap, the defect's charge goes from 0 to −1, then −2. (0/−1) lies 0.22 eV above the valence-band top and 2.99 eV below the conduction-band bottom. (−1/−2) lies 1.73 eV above the valence-band top and 1.48 eV below the conduction-band bottom. No positive state was found to be stable in the gap.", "Counting from the valence-band top, the study from r²SCAN's energies, in the same gap, has (0/−1) at 0.60 eV; (−1/−2) at 1.98 eV.", "At a charge of 0, with three unpaired electrons and 87% of the atoms' spin on one Mn, it has 4 N at 1.93 to 2.04 Å and 2 S at 2.74 to 2.78 Å, where Hf had 4 N at 2.13 Å and 2 S at 2.65 Å. At a charge of −1, with four unpaired electrons and 94% of the atoms' spin on one Mn, it has 4 N at 1.98 to 2.01 Å, where Hf had 4 N at 2.13 Å and 2 S at 2.65 Å (of which 2 S are now 3.04 Å away), and lies 0.4 Å off the site. At a charge of −2, with five unpaired electrons and 94% of the atoms' spin on one Mn, it has 4 N at 2.16 to 2.20 Å and 2 S at 2.77 Å, where Hf had 4 N at 2.13 Å and 2 S at 2.65 Å.", "In HSE06 some of the charge is in a band at a charge of +3, so that state is left out.", "HSE06 often makes so wide a gap too narrow, by a few tenths of an eV or, in the widest, by over 2 eV, so levels may lie further from one edge or both than is given, and one just inside the true gap may be missed.", "The remaining notes are on the crystal's structure and ground state.", "The crystal lies 44 meV per atom above another structure of this formula, one built by analogy with a form of Zr₂N₂S, in space group P6_3/mmc."]}, "run_times": {"this_property": ["Our DFT code, r²SCAN single point (5 atoms, 144 k-points): 6 s on 4 vCPUs (AMD EPYC).", "Our DFT code, HSE06 single point with band energies (5 atoms, 144 k-points, bands at 3 k-points): 44 s on 16 vCPUs (AMD EPYC).", "Our DFT code, r²SCAN single point with band energies (5 atoms, 243 k-points, bands at 4 k-points): 6 s on 4 vCPUs (AMD EPYC).", "Our DFT code, r²SCAN DFPT Γ-point phonons, permittivity and Born charges with their ground state (5 atoms, 200 k-points, further k-points of its own for the field's response): 25 s on 16 vCPUs (AMD EPYC).", "pydefect, finite-size charge corrections, 47 runs: 2 to 9 s each on 4 vCPUs, summing to 3.4 min.", "Its runs, timed or not, include those on the perfect crystal, and the semilocal search for the defect's structures."]}}